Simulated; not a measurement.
{"film": "amorphous InGaZnO₄ (cooled at 3 K/ps)", "defect": "one added H", "method": "Plane-wave PAW DFT in VASP 6.6.1, with the potentials In_d, Ga_d_GW, Zn, O and H, at 450 eV, in a periodic amorphous cell of about 72 metal atoms, made self-consistent at the one k-point (¼, ¼, ¼). Each run begins with a rough one in PBEsol, which in a charged cell gives a BRMIX warning, as it starts from neutral atoms. Every run is a single point at a structure that r²SCAN relaxed in our DFT code, in a cell that a learned potential had quenched. A defect's structure is a minimum from a search about one site. It needn't be the lowest there, nor its charge the stable one. The cell has one defect for about 100 O, and a uniform background cancels any charge. Its O are matched to the perfect film's by the least movement, which also names any vacant site, and a distance from the defect is from the nearest of that site and its H. The O K edge is the absorption of X-rays by one O's 1s electron, in the dipole approximation, as the mean of three polarisations. The cell is made self-consistent, without spin, with a whole 1s electron or half of one taken from that O and from the cell, in the meta-GGA r²SCAN or LAK. With that density held, the empty levels are found at four special k-points. A line's energy is its level, plus the cost in total energy of the whole hole in the same functional, plus one constant for each method, which puts crystalline ZnO's highest peak at 537.6 eV, the median of seven published spectra, which span 1.1 eV. Lines are Gaussians, 1 eV wide at half height, and there are no vibrations or excitations of a second electron. Everything is for 528 to 548 eV. The edge is where the cross-section first reaches 0.25 Mb, the mean energy is weighted by it, and a peak is a maximum that stands out by 3% of the highest. An initial-state shift is the depth of r²SCAN's 1s level with no hole, less the mean in the perfect cell. For that, the levels of the half of the atoms that lie furthest from the defect are aligned with the perfect cell's. The O is the hydroxyl's, or at a vacancy the one within 4 Å whose level the vacancy changes most, up or down. It's compared with the O at the same site of the perfect film. A film's spectrum would be the mean over all its O. The initial-state shifts aren't corrected for the charged defect's periodic images or background. In, Ga and Zn count as bonded to O within 2.65, 2.35 and 2.5 Å, and to H within 2.45, 2.2 and 2.25, and H to O within 1.3.", "film's_making": "The film is modelled by 8 cubic, periodic and stoichiometric cells of 168 atoms, with no surface and no hydrogen of their own. A learned potential cooled each from a melt, at 3 K/ps from 1,900 to 700 K, at no pressure. r²SCAN relaxed the cells to zero pressure, though a cube keeps a shear stress of about 1 GPa, and aged them: it put a vacancy (neutral, and +2) or a proton at each O, or a hydride beside each metal atom, relaxed, undid that and relaxed again, and kept any form that was over 0.04 eV lower with no O–O or metal–metal bond. A wider search can still find lower ones. A sputtered or ALD film isn't made so, and its structure may differ.", "known_errors": "At three sites in r²SCAN with a whole hole, a 3×3×3 mesh in place of the four k-points changed the cross-section by 1% on average, and moved the edge and peaks by at most 0.1 eV, though a faint peak can come or go. No larger cell was tried, and no second code has repeated a spectrum.", "lab_check": "Six measured peaks of crystalline β-Ga₂O₃, In₂O₃ and Mg(OH)₂ were compared with our nearest ones. On the scale that we had fixed beforehand, from the highest peaks of ZnO and MgO, r²SCAN's with a whole hole were 1.0 eV off on average, or 30% of the peaks' spacing, which misses our bar of 15%. That matched different peaks of MgO, so after seeing the spectra we set the scale here on ZnO alone. On it the miss is 0.5 eV (15%) with a whole hole in either functional, which is no fresh test. Half a hole does as well on the oxides, but gives no separate first peak in the hydroxide. The heights weren't checked, and we found no measured spectrum of a film like these or of a defect.", "series": "O K edges: added H atoms in amorphous InGaZnO₄ (cooled at 3 K/ps)", "cell": {"name": "cell 1, site 114", "atoms_with_no_defect": "In24 Ga24 Zn24 O96", "side_Å": 12.86, "film's_density_g/cm³": 5.88}, "charge": "+1", "hydrogen_is": "a hydroxyl", "atoms_within_4_Å_of_the_defect_or_described_below,_by_their_numbers_in_this_cell,_xyz_in_Å": "H 168: 0.00 0.00 0.00; O 109: 0.73 0.45 -0.48; O 110: -1.30 -1.32 0.11; Ga 33: 1.34 -0.99 -1.65; O 101: -1.08 0.73 2.20; Ga 44: -2.37 -0.13 1.19; O 158: -0.22 -0.71 -2.65; O 114: -2.50 1.11 -0.32; In 4: 1.97 1.89 0.51; Zn 63: 0.54 -0.27 2.79; O 164: 1.99 -2.06 -0.26; In 15: -1.94 0.64 -2.24; O 97: 1.69 1.16 2.45; Zn 65: -1.66 2.76 0.33; Zn 69: -1.85 -2.33 -1.49; O 87: 0.40 -2.20 2.51; O 128: 0.14 3.32 0.73; O 99: 2.49 0.25 -2.59; In 5: -1.41 -2.98 1.44; Ga 29: 1.68 -2.97 1.35; In 8: 1.16 1.80 -3.18; O 83: 1.96 2.99 -1.38; O 78: 3.80 0.51 0.11; O 154: -0.83 2.12 -3.26", "about_this_form": ["A wider search in r²SCAN has since found a lower form at this site and charge.", "The film doesn't go back once this defect is undone, so its changes include a lasting rearrangement."], "O": "atom 109", "is": "a hydroxyl's O", "neighbours_(and_how_many_O_each_metal_has)": "Ga at 1.95 Å (5 O), In at 2.14 Å (6 O); H at 0.982 Å", "from_the_defect_Å": 0.98, "in_the_perfect_film": "Ga at 1.80 Å (4 O), In at 2.08 Å (6 O), In at 2.31 Å (5 O)", "moved_from_there_Å": 0.57, "initial-state_shift_in_r²SCAN_eV": 0.22, "of_which_the_change_from_the_perfect_film_eV": 0.86, "absorption_in_the_perfect_film": {"cross-section_in_Mb_at_every_0.5_eV_from_528_eV": {"r²SCAN, whole hole": "0.00 0.00 0.00 0.00 0.01 0.03 0.07 0.18 0.42 0.76 0.96 0.93 0.73 0.57 0.51 0.48 0.57 0.73 0.82 0.88 0.88 0.78 0.71 0.72 0.67 0.54 0.48 0.48 0.45 0.39 0.35 0.33 0.32 0.31 0.31 0.30 0.30 0.30 0.28 0.28 0.30", "r²SCAN, half a hole": "0.00 0.00 0.00 0.01 0.02 0.05 0.11 0.23 0.43 0.68 0.92 0.97 0.77 0.63 0.57 0.55 0.63 0.75 0.89 1.02 1.01 0.94 0.96 0.94 0.81 0.71 0.65 0.60 0.55 0.51 0.47 0.43 0.39 0.37 0.36 0.38 0.37 0.33 0.31 0.32 0.33", "LAK, whole hole": "0.00 0.00 0.00 0.00 0.01 0.03 0.08 0.19 0.44 0.76 0.91 0.89 0.73 0.58 0.49 0.46 0.56 0.71 0.80 0.86 0.85 0.74 0.66 0.67 0.63 0.53 0.48 0.47 0.45 0.38 0.34 0.33 0.32 0.31 0.30 0.30 0.30 0.29 0.27 0.28 0.30"}, "peaks_in_eV_(and_Mb)": {"r²SCAN, whole hole": "533.1 (0.98), 537.7 (0.90)", "r²SCAN, half a hole": "533.3 (0.99), 537.7 (1.03)", "LAK, whole hole": "533.1 (0.92), 537.7 (0.87)"}, "edge_eV": {"r²SCAN, whole hole": 531.69, "r²SCAN, half a hole": 531.56, "LAK, whole hole": 531.64}, "mean_energy_eV": {"r²SCAN, whole hole": 538.36, "r²SCAN, half a hole": 538.61, "LAK, whole hole": 538.35}}, "absorption_with_the_defect": {"cross-section_in_Mb_at_every_0.5_eV_from_528_eV": {"r²SCAN, whole hole": "0.00 0.00 0.00 0.00 0.00 0.00 0.00 0.00 0.01 0.04 0.12 0.28 0.50 0.64 0.69 0.75 0.76 0.69 0.68 0.90 1.26 1.39 1.20 1.02 0.98 0.95 0.86 0.70 0.55 0.48 0.46 0.45 0.45 0.44 0.40 0.35 0.32 0.32 0.32 0.33 0.34", "r²SCAN, half a hole": "0.00 0.00 0.00 0.00 0.00 0.00 0.00 0.01 0.04 0.08 0.17 0.30 0.44 0.55 0.59 0.51 0.45 0.48 0.53 0.59 0.74 1.07 1.34 1.29 1.24 1.37 1.39 1.16 0.87 0.71 0.65 0.66 0.65 0.57 0.48 0.42 0.41 0.40 0.40 0.42 0.41", "LAK, whole hole": "0.00 0.00 0.00 0.00 0.00 0.00 0.00 0.00 0.01 0.03 0.10 0.24 0.46 0.63 0.72 0.80 0.82 0.72 0.65 0.84 1.21 1.37 1.16 0.96 0.92 0.91 0.86 0.73 0.57 0.48 0.45 0.44 0.44 0.43 0.41 0.36 0.32 0.32 0.31 0.32 0.34"}, "peaks_in_eV_(and_Mb)": {"r²SCAN, whole hole": "535.8 (0.77), 538.4 (1.40)", "r²SCAN, half a hole": "534.9 (0.59), 539.1 (1.36), 540.8 (1.42)", "LAK, whole hole": "535.8 (0.83), 538.4 (1.37)"}, "edge_eV": {"r²SCAN, whole hole": 533.42, "r²SCAN, half a hole": 533.32, "LAK, whole hole": 533.53}, "mean_energy_eV": {"r²SCAN, whole hole": 539.64, "r²SCAN, half a hole": 540.36, "LAK, whole hole": 539.66}}, "change_from_the_perfect_film_eV": {"edge": {"r²SCAN, whole hole": 1.74, "r²SCAN, half a hole": 1.75, "LAK, whole hole": 1.89}, "mean energy": {"r²SCAN, whole hole": 1.27, "r²SCAN, half a hole": 1.75, "LAK, whole hole": 1.31}}, "run_times": ["r²SCAN ground state, with core levels and field gradients, in VASP, 2 runs (168 to 169 atoms): 471 to 739 s each on 16 vCPUs (AMD EPYC, Intel Xeon).", "r²SCAN single point with a core hole, and its absorption at that density, in VASP, 2 runs (168 to 169 atoms): 1,953 to 2,643 s each on 16 vCPUs (AMD EPYC, Intel Xeon).", "r²SCAN single point with half a core hole, and its absorption at that density, in VASP, 2 runs (168 to 169 atoms): 1,959 to 2,344 s each on 16 vCPUs (AMD EPYC, Intel Xeon).", "LAK single point with a core hole, and its absorption at that density, in VASP, 2 runs (168 to 169 atoms): 1,892 to 2,740 s each on 16 vCPUs (AMD EPYC, Intel Xeon).", "LAK ground state, with core levels and field gradients, in VASP, 2 runs (168 to 169 atoms): 669 to 922 s each on 16 vCPUs (AMD EPYC, Intel Xeon)."]}